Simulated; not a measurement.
{"formula": "Mg3Pt12In", "space_group": "P4/mmm", "property": "plasma frequency and Fermi velocity", "method": {"name": "r²SCAN", "program": "The DFT code and BoltzTraP2 26.3.1", "known_error": "In our tests on 28 metals, its plasma frequencies missed the measured ones by 13% in the median and were mostly too high, most of all in the magnets Fe and FeSn, at 1.7 and 2.6 times the measured."}, "notes": ["BoltzTraP2 interpolated the bands from 3750 irreducible k-points. The sums over the Fermi surface are at 300 K, without spin–orbit coupling. The plasma frequency is Drude's, unscreened. All electrons are taken to have one mean free path λ, which isn't calculated. Correlations that make electrons heavier are left out."], "values": {"plasma_frequency_eV": 5.03, "rms_fermi_velocity_1e5_m_per_s": 4.17, "resistivity_times_mean_free_path_1e-16_ohm_m2": 9.04, "lowest_plasma_frequency_eV": 4.26, "highest_plasma_frequency_eV": 5.38, "resistivity_times_mean_free_path_along_best_axis_1e-16_ohm_m2": 7.95, "resistivity_times_mean_free_path_along_worst_axis_1e-16_ohm_m2": 12.5}, "structure": {"cell": {"a": 3.948, "c": 15.825}, "sites": [["Mg", "1a", 0, 0, 0], ["Mg", "2g", 0, 0, 0.2472], ["Pt", "1c", 0.5, 0.5, 0], ["Pt", "1d", 0.5, 0.5, 0.5], ["Pt", "2h", 0.5, 0.5, 0.2468], ["Pt", "4i", 0, 0.5, 0.1235], ["Pt", "4i", 0, 0.5, 0.3699], ["In", "1b", 0, 0, 0.5]], "relaxed_in": "r²SCAN", "starting_structure": "a calculated one from the Alexandria database"}, "ground_state": {"method": "r²SCAN", "program": "dft", "energy_above_hull_meV_per_atom": 2, "magnetic_order": "none"}, "notes_on_the_results": {"notes": ["The plasma frequency is 5.38 eV in the ab plane and 4.26 along c, with a root mean square of 5.03. On their own k-mesh, these sums have 0.86 states per eV and atom at the Fermi level.", "The resistivity times λ is 7.95 × 10⁻¹⁶ Ω m² in the ab plane and 12.5 along c, with a harmonic mean of 9.04."]}, "run_times": {"this_property": ["r²SCAN single point with band energies, 17 runs (16 atoms, 196 k-points): from 7 s (bands at 44 k-points) to 88 s (bands at 320 k-points) on 16 vCPUs, summing to 9.7 min.", "BoltzTraP2, band interpolation and Boltzmann transport, 5 runs (16 atoms, 14 bands): from 5 s (44 irreducible k-points) to 29 s (1,356 irreducible k-points) on 4 vCPUs (AMD EPYC), summing to 61 s.", "BoltzTraP2, band interpolation and Boltzmann transport (16 atoms, 14 bands, 3,750 irreducible k-points): 70 s on 32 vCPUs (AMD EPYC).", "Together these used 3.3 vCPU-hours."]}}